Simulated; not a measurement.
{"formula": "BaLaZnRuO6", "space_group": "P1", "property": "refractive index and optical absorption", "method": {"name": "r²SCAN by independent particles, moved to HSE06's gap, without excitons, local fields, phonons or spin–orbit coupling", "program": "dft", "known_error": "We have no test on magnets, and in our tests on 54 other crystals with direct gaps over 1.2 eV, it missed the refractive index measured below the gap by 3% on average."}, "notes": ["In a magnet one shift for all transitions is crude, and those within an ion's own shell, which colour many such crystals, are missing. r²SCAN misplaces the f levels of La, so the transitions from or to them are unreliable.", "The onsets share the error of HSE06's gap. In our one test on a magnet of a 4d or 5d metal HSE06's gap was about 2 eV wider than the measured one, and in 44 magnetic insulators of 3d metals it missed by 0.7 eV on average.", "The remaining notes are on the crystal's structure and ground state.", "r²SCAN can choose the wrong magnetic order, or give one to a crystal that really has none."], "caution": "The crystal's structure or ground state is in some doubt; see the notes after the results.", "structure": {"cell": {"a": 5.619, "b": 5.652, "c": 5.682, "alpha": 91.15, "beta": 119.58, "gamma": 119.59}, "sites": [["Ba", "1a", 0, 0, 0], ["La", "1a", 0.9838, 0.493, 0.4916], ["Zn", "1a", 0.4989, 0.2512, 0.7504], ["Ru", "1a", 0.5035, 0.7524, 0.252], ["O", "1a", 0.0211, 0.536, 0.0694], ["O", "1a", 0.4109, 0.4955, 0.9315], ["O", "1a", 0.5189, 0.4965, 0.4791], ["O", "1a", 0.5822, 1.0333, 0.5331], ["O", "1a", 0.5234, 0.0243, 0.0406], ["O", "1a", 0.9887, 0.9355, 0.4646]], "relaxed_in": "r²SCAN", "starting_structure": "a calculated one from the Materials Project"}, "values": {"refractive_index_at_long_wavelengths": 2.38, "electronic_permittivity": 5.65, "refractive_index_at_589_nm": 2.53, "refractive_index_at_589_nm_by_polarisation": {"at 8° from c": 2.51, "at 20° from b": 2.53, "at 56° from a": 2.56}, "birefringence_at_long_wavelengths": 0.022, "birefringence_at_589_nm": 0.041, "abbe_number": null, "onset_of_direct_absorption_at_1_per_μm_eV": 2.77, "onset_above_band_gap_eV": 0.12, "onset_of_direct_absorption_at_10_per_μm_eV": 2.97, "direct_absorption_at_589_nm_per_μm": 0, "efficiency_of_an_ideal_solar_cell_0.5_μm_thick_by_direct_absorption_percent": 7.6}, "ground_state": {"method": "r²SCAN", "program": "dft", "energy_above_hull_meV_per_atom": 20, "magnetic_order": "antiferromagnetic"}, "notes_on_the_results": {"notes": ["Every transition is moved up by 1.26 eV, which makes the least direct gap 2.68 eV, as in HSE06. The band gap in HSE06 is 2.65 eV, and without phonons nothing is absorbed between the two.", "The transition across r²SCAN's least direct gap is forbidden or nearly so: its Kane energy 2|p|²/m is under 0.01 eV. No transition at that point up to 3.0 eV higher has a mean Kane energy of 1 eV.", "The polarisations' onsets lie close together: their spread, from where one reaches 1 per μm to where all do, is 0.08 eV.", "Up to 10 eV, the mean ε₂, smoothed, has 5 peaks, of which the lowest in energy and the most prominent are 3.1 at 3.1 eV, 5.2 at 4.6 eV, 5.9 at 5.8 eV and 5.5 at 6.7 eV.", "The mean index rises by 0.1812 from 656 to 486 nm, for an Abbe number of 8.5, which doesn't count, since the crystal absorbs at or near those wavelengths.", "Sunlight (AM1.5G) offers 4.5 mA/cm² above the band gap of 2.65 eV, of which a film 500 nm thick on a mirror, with no reflection at its front, absorbs 3.5. With only the radiative loss of a perfect absorber with that gap, a film's efficiency would be 7.6%.", "The remaining notes are on the crystal's structure and ground state.", "Without a U, the gap in r²SCAN of a compound with moments on an open d shell can be several times too narrow.", "The ground state leaves out spin–orbit coupling, which is strong on Ru, and can change or remove the moments, and with them the order and any gap."]}, "run_times": {"this_property": ["HSE06 single point with band energies (20 atoms, 36 k-points, bands at 9 k-points, spin-polarised): 2.4 min on 16 vCPUs (Intel Xeon).", "r²SCAN single point with independent-particle optics, 2 runs (20 atoms, 196 k-points, spin-polarised): 2.8 min (1 k-point for the optics, 70 empty bands) and 33 min (101 empty bands) on 16 vCPUs (AMD EPYC).", "Together these used 10 vCPU-hours."]}}